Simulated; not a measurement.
{"formula": "Ca2BiIrO8", "space_group": "Cmmm", "property": "spin–orbit splittings at the band edges", "method": {"name": "r²SCAN with spin–orbit coupling", "program": "dft", "known_error": "In our tests on 11 semiconductors with no atom heavier than tellurium, r²SCAN's split-off energies were typically 5% under the measured ones (in Carrier and Wei, arXiv:cond-mat/0403409), while its gaps are usually too narrow, and its spin splittings have had only one test against measurement (Sakano et al., arXiv:1205.3005)."}, "notes": ["The bands, and so the gap, were made self-consistent with spin–orbit coupling, with no atom moved.", "The crystal has an inversion, which with time reversal keeps every level twofold, so no band's spins are split.", "Coordinates of k are in the reciprocal axes of the conventional cell."], "caution": "The crystal's structure or ground state is in some doubt; see the notes after the results.", "structure": {"cell": {"a": 7.019, "b": 7.233, "c": 6.576}, "sites": [["Ca", "4k", 0, 0, 0.2511], ["Bi", "2b", 0.5, 0, 0], ["Ir", "2c", 0.5, 0, 0.5], ["O", "4g", 0.2117, 0, 0], ["O", "4h", 0.2445, 0, 0.5], ["O", "8n", 0, 0.3232, 0.2778]], "relaxed_in": "r²SCAN", "starting_structure": "a calculated one from the Alexandria database"}, "values": {"r²SCAN_gap_without_the_coupling_eV": 0.43, "r²SCAN_gap_with_the_coupling_eV": 0.44, "valence_top_at": "zone-boundary point k = (0.5, 0.5, 0)", "conduction_bottom_at": "zone-boundary point k = (0, 0, 0.5)", "valence_spin_splitting_meV": 0, "valence_spin_splitting_coefficient_α_eV_Å": 0, "conduction_spin_splitting_meV": 0, "conduction_spin_splitting_coefficient_α_eV_Å": 0}, "ground_state": {"method": "r²SCAN", "program": "dft", "energy_above_hull_meV_per_atom": 89, "magnetic_order": "none"}, "notes_on_the_results": {"notes": ["Without the coupling, neither edge is a threefold level that lies clear of the other bands, so no split-off energy is given.", "The remaining notes are on the crystal's structure and ground state.", "In r²SCAN, a gap as narrow as this crystal's is often half the real one, or less."]}, "run_times": {"this_property": ["r²SCAN+SOC single point with band energies (12 atoms, 96 k-points, with a search for the band edges over many further k-points): 12 s on 16 vCPUs (AMD EPYC)."]}}